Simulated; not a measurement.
{"film": "amorphous In–Ga oxide (In:Ga = 3:1)", "defect": "an oxygen vacancy", "method": "Plane-wave PAW DFT in VASP 6.6.1, with the potentials In_d, Ga_d_GW, Zn, O and H, at 450 eV, in a periodic amorphous cell of about 72 metal atoms, made self-consistent at the one k-point (¼, ¼, ¼). Each run begins with a rough one in PBEsol, which in a charged cell gives a BRMIX warning, as it starts from neutral atoms. Every run is a single point at a structure that r²SCAN relaxed in our DFT code, in a cell that a learned potential had quenched. A defect's structure is a minimum from a search about one site. It needn't be the lowest there, nor its charge the stable one. The cell has one defect for about 100 O, and a uniform background cancels any charge. Its O are matched to the perfect film's by the least movement, which also names any vacant site, and a distance from the defect is from the nearest of that site and its H. r²SCAN and LAK are meta-GGAs, and HSE06 is a screened hybrid. A quadrupole coupling, as NMR sees it, is C_Q = eQV_zz/h, where V_zz is the largest principal value in size of the electric field gradient at the nucleus, with the atoms at rest and no spin. η is that tensor's asymmetry, from 0 to 1, and near 1 the sign of C_Q means little. Q is 2.85783 for ²H, −25.58 for ¹⁷O, 772 for ¹¹⁵In, 107 for ⁷¹Ga and 122 for ⁶⁷Zn, in mb (Pyykkö, Mol. Phys. 116, 1328, 2018), the last good to 8%. The cores are frozen, so their polarisation is left out. The atoms described are any H, any hydroxyl's O, the nearest metal to any H on metal and, where electrons are trapped, the nearby metal or pair of metals whose spheres gain most s electrons in r²SCAN. Beside an H, those must also match the metals that hold the electrons in our DFT code. If that leaves no O or no metal, the most changed one is added, which is that within 4 Å whose 1s level the defect moves most, up or down. In, Ga and Zn count as bonded to O within 2.65, 2.35 and 2.5 Å, and to H within 2.45, 2.2 and 2.25, and H to O within 1.3.", "film's_making": "The film is modelled by 8 cubic, periodic and stoichiometric cells of 180 atoms, with no surface and no hydrogen of their own. A learned potential cooled each from a melt, at 10 K/ps from 1,900 to 700 K, at no pressure. r²SCAN relaxed the cells to zero pressure, though a cube keeps a shear stress of about 1 GPa, and aged them: it put a vacancy (neutral, and +2) or a proton at each O, or a hydride beside each metal atom, relaxed, undid that and relaxed again, and kept any form that was over 0.04 eV lower with no O–O or metal–metal bond. A wider search can still find lower ones. A sputtered or ALD film isn't made so, and its structure may differ.", "known_errors": "Against PySCF's r²SCAN with all electrons in 11 small molecules, the gradients at In, Ga and Zn were on average 10 to 12% too small with the usual potentials, and 2 to 4% with semicore ones, which free the next s and p shells. With either they were about 4% too small at O, and 3% too large at H. In four cells of amorphous InGaZnO₄, semicore potentials raised In's by 10%, Ga's by 9% and Zn's by 4%. No value here is corrected for that. In five defects' cells with the usual potentials, a cutoff of 600 eV or four k-points moved an element's in r²SCAN by under 1% on average. No larger cell was tried, and no second code has repeated a film.", "lab_check": "Against seven measured couplings of Zn, Ga and O in crystalline oxides and hydroxides, r²SCAN's median miss was 20%, which misses our bar of 15%, LAK's 20% and HSE06's 18%. r²SCAN's were 20 to 26% too small at three Ga, 43% at the one Zn, and up to 17% too large at three O. With semicore potentials, which we tried afterwards, its median miss was 18%. We found none at In or H, or in a film.", "series": "Quadrupole couplings: oxygen vacancies in amorphous In–Ga oxide (In:Ga = 3:1)", "cell": {"name": "cell 2, site 136", "atoms_with_no_defect": "In54 Ga18 O108", "side_Å": 13.36, "film's_density_g/cm³": 6.51}, "charge": "0", "metals_about_the_vacant_site_in_the_perfect_film": "In3Ga", "atoms_within_4_Å_of_the_defect_or_described_below,_by_their_numbers_in_this_cell,_xyz_in_Å": "the vacant site: 0.00 0.00 0.00; Ga 63: 0.60 -0.06 -1.49; In 12: -0.54 -1.73 0.44; In 9: -2.10 1.06 -0.44; In 51: 1.38 0.16 2.02; O 117: -0.99 0.78 -2.33; O 140: 1.32 -1.86 1.41; O 107: 1.73 1.40 -1.62; O 77: -2.57 -1.10 -0.45; O 166: -1.71 1.87 1.48; O 129: -0.49 0.14 3.14; O 114: 1.57 -1.30 -2.49; O 80: 1.04 2.23 2.19; O 108: -0.81 -3.25 -0.93; O 136: -1.78 -2.17 2.06; O 155: -1.35 3.18 -0.74; O 172: 3.31 0.39 1.22; In 40: 0.03 2.75 -2.48; Ga 58: -2.34 0.75 2.93; In 41: 3.62 1.49 -0.49; Ga 67: -1.14 3.62 1.15", "nuclei": [{"nucleus": "¹⁷O of atom 166", "is": "the most changed O within 4 Å", "neighbours_(and_how_many_O_each_metal_has)": "Ga at 1.88 Å (4 O), Ga at 1.94 Å (5 O), In at 2.12 Å (5 O)", "from_the_defect_Å": 2.93, "in_the_perfect_film": "Ga at 1.86 Å (4 O), Ga at 1.92 Å (5 O), In at 2.14 Å (6 O)", "moved_from_there_Å": 0.13, "in_the_perfect_film_in_r²SCAN": {"C_Q_MHz": 6.43, "η": 0.49}, "C_Q_MHz": {"r²SCAN": 6.53, "LAK": 6.16, "HSE06": 6.76}, "η": {"r²SCAN": 0.37, "LAK": 0.4, "HSE06": 0.36}}, {"nucleus": "⁷¹Ga of atom 63", "is": "a metal with a share of the trapped electrons", "neighbours": "O at 1.86, 1.87 and 1.99 Å; nearest metal In at 2.79 Å", "from_the_defect_Å": 1.6, "in_the_perfect_film": "O at 1.81, 1.83, 1.86 and 1.90 Å; nearest metal In at 2.93 Å", "moved_from_there_Å": 0.3, "s_electrons_gained_in_r²SCAN": 0.09, "in_the_perfect_film_in_r²SCAN": {"C_Q_MHz": 16.0, "η": 0.8}, "C_Q_MHz": {"r²SCAN": 20.2, "LAK": 20.6, "HSE06": 20.8}, "η": {"r²SCAN": 0.64, "LAK": 0.74, "HSE06": 0.64}}, {"nucleus": "¹¹⁵In of atom 12", "is": "a metal with a share of the trapped electrons", "neighbours": "O at 2.07, 2.09, 2.09 and 2.31 Å; nearest metal Ga at 2.79 Å", "from_the_defect_Å": 1.86, "in_the_perfect_film": "O at 2.03, 2.06, 2.06, 2.17 and 2.31 Å; nearest metal In at 3.11 Å", "moved_from_there_Å": 0.3, "s_electrons_gained_in_r²SCAN": 0.05, "in_the_perfect_film_in_r²SCAN": {"C_Q_MHz": 217, "η": 0.38}, "C_Q_MHz": {"r²SCAN": 184, "LAK": 181, "HSE06": 193}, "η": {"r²SCAN": 0.22, "LAK": 0.26, "HSE06": 0.24}}], "other_atoms_within_4_Å": {"columns": "the atom (and its neighbours), its distance from the defect in Å, C_Q in MHz in the perfect film in r²SCAN, the same here in r²SCAN, LAK and HSE06, and η here in r²SCAN", "rows": ["In 9 (5 O, was 6 O) 2.40 204 154 151 161 0.77", "In 51 (5 O, was 6 O) 2.45 214 297 293 312 0.34", "O 117 (In3Ga) 2.65 -2.01 1.73 1.71 1.75 0.96", "O 140 (In3) 2.68 -3.02 3.31 2.97 3.50 0.84", "O 107 (In3Ga) 2.76 -2.55 2.68 -2.46 2.83 0.96", "O 77 (In4) 2.83 2.44 -3.01 -2.91 -3.11 0.69", "O 129 (In3Ga) 3.18 2.73 2.69 2.54 2.86 0.95", "O 114 (In3Ga) 3.22 -3.03 -2.41 -2.28 -2.45 0.52", "O 80 (In3) 3.29 2.26 2.66 2.42 2.87 0.51", "O 108 (In4) 3.47 1.94 -1.51 -1.35 -1.59 0.86", "O 136 (In4) 3.49 1.71 1.69 1.66 1.72 0.87", "O 155 (In3Ga) 3.53 2.34 1.99 1.94 2.03 0.82", "O 172 (In3) 3.54 5.56 5.71 5.28 5.98 0.45", "In 40 (6 O) 3.70 113 110 109 116 0.14", "Ga 58 (5 O) 3.83 12.2 13.5 13.7 13.9 0.11", "In 41 (5 O) 3.94 354 342 337 360 0.48", "Ga 67 (4 O) 3.97 29.9 29.0 29.2 30.0 0.86"]}, "run_times": ["r²SCAN ground state, with core levels and field gradients, in VASP, 2 runs (179 to 180 atoms): 319 to 739 s each on 16 vCPUs (AMD EPYC).", "LAK ground state, with core levels and field gradients, in VASP (179 atoms): 1,241 s on 16 vCPUs (Intel Xeon).", "HSE06 ground state, with core levels and field gradients, in VASP (179 atoms): 3,396 s on 16 vCPUs (Intel Xeon)."]}